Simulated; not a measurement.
{"film": "amorphous In–Ga oxide (In:Ga = 1:5)", "defect": "an oxygen vacancy", "method": "Plane-wave PAW DFT in VASP 6.6.1, with the potentials In_d, Ga_d_GW, Zn, O and H, at 450 eV, in a periodic amorphous cell of about 72 metal atoms, made self-consistent at the one k-point (¼, ¼, ¼). Each run begins with a rough one in PBEsol, which in a charged cell gives a BRMIX warning, as it starts from neutral atoms. Every run is a single point at a structure that r²SCAN relaxed in our DFT code, in a cell that a learned potential had quenched. A defect's structure is a minimum from a search about one site. It needn't be the lowest there, nor its charge the stable one. The cell has one defect for about 100 O, and a uniform background cancels any charge. Its O are matched to the perfect film's by the least movement, which also names any vacant site, and a distance from the defect is from the nearest of that site and its H. r²SCAN and LAK are meta-GGAs, and HSE06 is a screened hybrid. A hyperfine coupling, as ESR or ENDOR sees it, is between the cell's one unpaired electron and a nucleus, with the atoms at rest, scalar relativity and no spin–orbit coupling. It has an isotropic (Fermi contact) part and a dipolar one, and its principal values include both. The core's polarisation is included for O, and left out for the metals. The nuclear g-factors are 5.586 for ¹H, −0.758 for ¹⁷O, 1.231 for ¹¹⁵In, 1.344 for ⁶⁹Ga and 0.350 for ⁶⁷Zn, from PySCF's table. An atom's spin is that within its own sphere, so the atoms' spins add up to less than one, and H's small sphere holds only about 37% of a neutral H atom's. The spread is the share of the atoms over which the spin lies, by the participation ratio of their spins' sizes. The pattern's standard deviation is that in field of all the ESR lines together, resolved splittings included, from the couplings of all the cell's In, Ga and H, taken as those isotopes, over all directions, at a g of 2 and in a much greater field. It isn't one line's width, and where one nucleus gives most of it, ESR may see separate lines. In, Ga and Zn count as bonded to O within 2.65, 2.35 and 2.5 Å, and to H within 2.45, 2.2 and 2.25, and H to O within 1.3.", "film's_making": "The film is modelled by 8 cubic, periodic and stoichiometric cells of 180 atoms, with no surface and no hydrogen of their own. A learned potential cooled each from a melt, at 10 K/ps from 1,900 to 700 K, at no pressure. r²SCAN relaxed the cells to zero pressure, though a cube keeps a shear stress of about 1 GPa, and aged them: it put a vacancy (neutral, and +2) or a proton at each O, or a hydride beside each metal atom, relaxed, undid that and relaxed again, and kept any form that was over 0.04 eV lower with no O–O or metal–metal bond. A wider search can still find lower ones. A sputtered or ALD film isn't made so, and its structure may differ.", "known_errors": "Such a form is almost never the stable one, and many sites have none. Of about 2,100, 99% lay over the mean of the two neighbouring charges in HSE06, and a neutral H atom by 1.7 to 3.2 eV. In eight small radicals in r²SCAN, each element's largest principal values were on average within 3% of those of PySCF with all electrons. In another, whose spin lies in a p orbital of O, r²SCAN's isotropic part there was 50% too large, and HSE06's 4%. At a Zn with spin in its d shell, the core's term that is left out can exceed the isotropic coupling. In six defects' cells in r²SCAN, four k-points moved the largest isotropic coupling by at most 3%, though in three the gap closed, so a larger cell, which wasn't tried, might not hold the electron so. LAK's and HSE06's values are at r²SCAN's structure, and would differ at their own. No second code has repeated a film.", "lab_check": "Against the largest principal values at ten nuclei, of interstitial Zn in ZnSe, H in CaF₂, muonium in MgO and the radicals ZnH, GaO and InO, HSE06's median miss was 5%, with eight within 30%, which passes our bars of 15% and three quarters. r²SCAN's was 5%, and LAK's 6%. But the only Ga and In among them, in GaO and InO, were 46 and 68% too small in HSE06, 30 and 44% in r²SCAN, and 10 and 12% in LAK. We found no measured coupling of a vacancy, or in a film.", "series": "Hyperfine couplings: oxygen vacancies in amorphous In–Ga oxide (In:Ga = 1:5)", "cell": {"name": "cell 8, site 93", "atoms_with_no_defect": "In12 Ga60 O108", "side_Å": 12.98, "film's_density_g/cm³": 5.5}, "charge": "+1", "metals_about_the_vacant_site_in_the_perfect_film": "InGa2", "atoms_within_4_Å_of_the_defect_or_described_below,_by_their_numbers_in_this_cell,_xyz_in_Å": "the vacant site: 0.00 0.00 0.00; Ga 16: -0.53 1.33 0.67; Ga 21: 1.04 -0.86 -1.00; O 148: -1.63 -0.21 1.02; O 103: 1.40 0.67 1.99; O 143: 0.67 -2.53 -0.22; In 2: -0.93 -2.21 1.09; O 137: -1.76 2.34 -0.42; O 76: 0.78 -0.98 -2.79; O 123: 1.76 1.73 -1.81; O 157: 0.57 3.03 0.30; O 113: 2.89 -0.79 -0.89; O 90: -0.76 2.18 2.35; Ga 40: 0.46 -0.32 3.25; O 85: 0.38 -2.07 2.64; O 127: -2.74 -1.18 -1.84; O 112: -0.79 1.25 -3.31; In 0: -1.23 -0.90 -3.35; Ga 64: -3.39 0.33 1.52; Ga 67: 3.39 0.96 -1.30; Ga 30: 3.18 1.13 1.81; O 107: 3.31 2.10 0.23; Ga 47: 1.82 -4.00 -0.27", "electrons": "one more than O²⁻, OH⁻, H⁻ and H₂ need", "spin's_spread": {"r²SCAN": 0.037, "LAK": 0.038, "HSE06": 0.034}, "atom_with_the_most_spin_in_its_sphere": {"r²SCAN": "Ga 21", "LAK": "Ga 21", "HSE06": "Ga 21"}, "nuclei,_which_are_any_H_and_the_atoms_with_the_most_spin_or_contact_density": [{"nucleus": "⁶⁹Ga of atom 21", "neighbours": "O at 1.81, 1.85 and 1.88 Å; nearest metal Ga at 2.99 Å", "from_the_defect_Å": 1.68, "in_the_perfect_film": "O at 1.80, 1.82, 1.84 and 1.90 Å; nearest metal In at 2.93 Å", "moved_from_there_Å": 0.16, "spin_in_s,_p_and_d": {"r²SCAN": "0.096 0.111 0.005", "LAK": "0.097 0.108 0.004", "HSE06": "0.098 0.113 0.008"}, "isotropic_coupling_MHz": {"r²SCAN": 1850, "LAK": 1881, "HSE06": 1859}, "principal_values_MHz": {"r²SCAN": [1780, 1781, 1989], "LAK": [1808, 1808, 2028], "HSE06": [1787, 1788, 2002]}}, {"nucleus": "⁶⁹Ga of atom 16", "neighbours": "O at 1.90, 1.92, 1.93 and 2.06 Å; nearest metal Ga at 2.79 Å", "from_the_defect_Å": 1.58, "in_the_perfect_film": "O at 1.84, 1.85, 1.87 and 1.91 Å; nearest metal In at 3.04 Å", "moved_from_there_Å": 0.68, "spin_in_s,_p_and_d": {"r²SCAN": "0.038 0.036 0.008", "LAK": "0.036 0.034 0.008", "HSE06": "0.038 0.037 0.009"}, "isotropic_coupling_MHz": {"r²SCAN": 735, "LAK": 708, "HSE06": 719}, "principal_values_MHz": {"r²SCAN": [708, 709, 788], "LAK": [679, 679, 765], "HSE06": [691, 692, 773]}}, {"nucleus": "¹⁷O of atom 148", "neighbours_(and_how_many_O_each_metal_has)": "Ga at 1.91 Å (4 O), Ga at 1.92 Å (4 O), In at 2.12 Å (5 O)", "from_the_defect_Å": 1.93, "in_the_perfect_film": "Ga at 1.91 Å (4 O), Ga at 1.97 Å (5 O), In at 2.16 Å (5 O)", "moved_from_there_Å": 0.71, "spin_in_s,_p_and_d": {"r²SCAN": "0.009 0.045 0.000", "LAK": "0.009 0.049 0.000", "HSE06": "0.009 0.042 0.000"}, "isotropic_coupling_MHz": {"r²SCAN": -81.0, "LAK": -81.6, "HSE06": -81.5}, "principal_values_MHz": {"r²SCAN": [-71.7, -71.9, -99.3], "LAK": [-72.4, -72.5, -100.0], "HSE06": [-72.4, -72.6, -99.4]}}, {"nucleus": "¹⁷O of atom 76", "neighbours_(and_how_many_O_each_metal_has)": "Ga at 1.81 Å (3 O), In at 2.09 Å (6 O), In at 2.20 Å (6 O)", "from_the_defect_Å": 3.06, "in_the_perfect_film": "Ga at 1.80 Å (4 O), In at 2.11 Å (6 O), In at 2.18 Å (6 O)", "moved_from_there_Å": 0.12, "spin_in_s,_p_and_d": {"r²SCAN": "0.003 0.045 0.000", "LAK": "0.003 0.047 0.000", "HSE06": "0.003 0.043 0.000"}, "isotropic_coupling_MHz": {"r²SCAN": -26.1, "LAK": -27.1, "HSE06": -25.1}, "principal_values_MHz": {"r²SCAN": [-16.6, -17.3, -44.4], "LAK": [-17.8, -18.5, -45.2], "HSE06": [-16.0, -16.6, -42.7]}}, {"nucleus": "⁶⁹Ga of atom 47", "neighbours": "O at 1.84, 1.86, 1.87 and 1.89 Å; nearest metal Ga at 3.08 Å", "from_the_defect_Å": 4.4, "in_the_perfect_film": "O at 1.82, 1.86, 1.88 and 1.90 Å; nearest metal Ga at 3.05 Å", "moved_from_there_Å": 0.07, "spin_in_s,_p_and_d": {"r²SCAN": "0.005 0.005 0.001", "LAK": "0.004 0.005 0.001", "HSE06": "0.004 0.005 0.001"}, "isotropic_coupling_MHz": {"r²SCAN": 90.3, "LAK": 82.5, "HSE06": 80.5}, "principal_values_MHz": {"r²SCAN": [86.6, 87.2, 97.1], "LAK": [78.6, 79.2, 89.7], "HSE06": [76.8, 77.4, 87.4]}}, {"nucleus": "⁶⁹Ga of atom 64", "neighbours": "O at 1.82, 1.84, 1.86 and 1.91 Å; nearest metal Ga at 3.05 Å", "from_the_defect_Å": 3.73, "in_the_perfect_film": "O at 1.85, 1.89, 1.93, 1.97 and 2.00 Å; nearest metal Ga at 2.91 Å", "moved_from_there_Å": 0.75, "spin_in_s,_p_and_d": {"r²SCAN": "0.004 0.005 0.001", "LAK": "0.004 0.005 0.001", "HSE06": "0.003 0.005 0.001"}, "isotropic_coupling_MHz": {"r²SCAN": 74.3, "LAK": 68.5, "HSE06": 64.0}, "principal_values_MHz": {"r²SCAN": [70.3, 70.9, 81.6], "LAK": [64.4, 64.9, 76.3], "HSE06": [60.2, 60.7, 71.1]}}], "ESR_pattern's_standard_deviation_mT": {"whole": {"r²SCAN": 80.0, "LAK": 80.7, "HSE06": 80.0}, "without_the_nucleus_that_adds_most": {"r²SCAN": 30.4, "LAK": 29.1, "HSE06": 29.6}}, "run_times": ["r²SCAN single point with spin, and hyperfine couplings, in VASP (179 atoms): 1,714 s on 16 vCPUs (AMD EPYC).", "LAK single point with spin, and hyperfine couplings, in VASP (179 atoms): 1,321 s on 16 vCPUs (Intel Xeon).", "HSE06 single point with spin, and hyperfine couplings, in VASP (179 atoms): 4,425 s on 32 vCPUs (Intel Xeon)."]}